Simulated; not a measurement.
{"formula": "MgSi16O32", "space_group": "P2/m", "property": "lattice thermal conductivity", "of": {"temperature_K": 300}, "method": {"name": "the phonons' Boltzmann equation with three-phonon, four-phonon and isotope scattering, and wave-like tunnelling between branches, on forces from r²SCAN", "program": "The DFT code, phono3py 4.13 and FourPhonon 1.3, with our own scripts for the force constants", "known_error": "In our tests near 300 K, some in PBEsol, crystals that were too anharmonic for this method or had imaginary modes came out at 0.3 to 4 times the measured value."}, "notes": ["The crystal is taken as perfectly ordered, and any mixing of its elements on one kind of site, as in a solid solution, would usually lower the conductivity, and greatly if their masses differ widely.", "An element's sites are numbered in the order in which the structure lists them.", "Wavevectors q are in the reciprocal axes of the conventional cell.", "The remaining notes are on the crystal's structure and ground state.", "The gap in r²SCAN is typically 20 to 30% too narrow, by our tests."], "caution": "Some of these results are doubtful; see the notes after them.", "values": {"conductivity_W_per_m_K": null}, "structure": {"cell": {"a": 9.867, "b": 8.345, "c": 10.042, "beta": 90.14}, "sites": [["Mg", "1a", 0, 0, 0], ["Si", "4o", 0.1383, 0.1877, 0.6545], ["Si", "4o", 0.1558, 0.3127, 0.3689], ["Si", "4o", 0.3451, 0.3128, 0.8671], ["Si", "4o", 0.3637, 0.1878, 0.1556], ["O", "2m", 0.1714, 0, 0.6365], ["O", "2m", 0.3323, 0, 0.1365], ["O", "2n", 0.1258, 0.5, 0.344], ["O", "2n", 0.3748, 0.5, 0.8424], ["O", "4o", 0.0233, 0.2104, 0.3274], ["O", "4o", 0.1899, 0.284, 0.5245], ["O", "4o", 0.2144, 0.2575, 0.7835], ["O", "4o", 0.2833, 0.2561, 0.282], ["O", "4o", 0.3166, 0.284, 0.0237], ["O", "4o", 0.4755, 0.2105, 0.8202]], "relaxed_in": "r²SCAN", "starting_structure": "a calculated one from the Materials Project"}, "ground_state": {"method": "r²SCAN", "program": "dft", "energy_above_hull_meV_per_atom": 87, "magnetic_order": "none"}, "notes_on_the_results": {"notes": ["The conductivity isn't settled, since the calculation gives its phonons a mean width of 8.4% of their frequencies, which is too wide for the method, whose limit is 8%. That width may be the method's error, since the crystal has stiff bonds, with phonons up to 1254 cm⁻¹, and where such bonds swing, as in a molecular ion, this method can overstate four-phonon scattering. Without four-phonon scattering, whose calculated rates are unsure once they are so high, the mean width would be 3.9%. The fitted force constants give no imaginary phonon.", "The solution itself came to 2.06 W/(m K), as a mean over directions. That and the figures below may be far off, and count as no values. In our tests, crystals that were too anharmonic mostly came out at 0.4 to 0.9 times their measured conductivities, but CuI at 4 times. The force constants were fitted to the forces in 70 randomly displaced supercells, with Born charges found by perturbation theory with r²SCAN.", "By direction, the solution came to 1.64 W/(m K) along a, 2.73 along b and 1.80 along c.", "The heat capacity is 1.48 MJ/(m³ K). In displacements as large as classical thermal motion's, the cubic forces are 13% of the harmonic ones. The strongest bonds set that figure, which says little of a loosely held atom. Over all the modes, most of which carry little heat, the phonons' widths are on average 8.4% of their frequencies, and would be 3.9% without four-phonon scattering. Four-phonon collisions make 26% of the scattering of those that carry the heat.", "Half of the heat is carried by phonons below 202 cm⁻¹, and nine tenths below 574, in a spectrum that reaches 1254 and whose widest gap runs from 843 to 1073. Half is carried by free paths of over 1.7 nm, in modes that hold 11% of the heat capacity. Half is carried by phonons that are faster than 2.9 km/s, and half by those that live longer than 0.59 ps. These medians follow whichever modes still carry the heat, so more scattering can raise them.", "By frequency, in steps of 100 cm⁻¹ from zero, the shares of the heat are 28, 21, 21, 11, 5, 6 and 6%, with 3% above 700. By branch, counted from the lowest at each wavevector, the first 6 carry 2, 6, 2, 2, 2 and 3%, and the other 141 together 83%.", "These are the 8 modes with the largest shares of the heat on this mesh of 125 wavevectors, each with its number of equivalent wavevectors, its frequency, speed and lifetime, and their joint share: branch 2 at q = (1/5, 0, 0), ×2, 28 cm⁻¹, 4.1 km/s, 10 ps, 2.6%; branch 2 at q = (1/5, 0, −1/5), ×2, 39 cm⁻¹, 3.8 km/s, 7.2 ps, 1.3%; branch 2 at q = (0, 0, 1/5), ×2, 28 cm⁻¹, 4.1 km/s, 4.5 ps, 1.1%; branch 5 at q = (0, 1/5, 1/5), ×4, 52 cm⁻¹, 4.5 km/s, 1.4 ps, 0.8%; branch 3 at q = (1/5, 0, 0), ×2, 29 cm⁻¹, 3.6 km/s, 3.5 ps, 0.7%; branch 21 at q = (2/5, 1/5, 2/5), ×4, 157 cm⁻¹, 5.5 km/s, 0.95 ps, 0.5%; branch 6 at q = (0, 1/5, 1/5), ×4, 57 cm⁻¹, 3.9 km/s, 1.8 ps, 0.5%; branch 1 at q = (0, 1/5, 1/5), ×4, 39 cm⁻¹, 4.2 km/s, 0.87 ps, 0.4%. The modes nearest Γ also stand for the longer waves that the mesh misses, so their shares, and those of the lowest frequencies, depend on the mesh. The four-phonon rates are sampled at random, so the lifetime and share of a mode that is scattered mostly that way can be far off.", "It would be 34% higher without four-phonon scattering, the same with one isotope of each element, and the same by relaxation times, which treat every collision as resisting the flow. Tunnelling between modes gives 54% of it, or 1.1 W/(m K), which is left out of the shares of the heat above. In grains of 100 nm, whose walls scatter every phonon, it is 2.02 W/(m K), or 98% as much. That includes 1.1 W/(m K) of tunnelling, which was calculated again with the walls' scattering added to the modes' widths. Of the heat in those grains, tunnelling aside, half is carried below 206 cm⁻¹ and nine tenths below 578, and the lowest three branches carry 9%. With tunnelling, the conductivity within such a grain is 1.59 W/(m K) along a, 2.71 along b and 1.77 along c. Tunnelling isn't calculated again for the mean values without four-phonon scattering and with one isotope of each element, but is held at 1.1 W/(m K).", "By the fitted force constants, the lowest optical mode at Γ is 33 cm⁻¹, moving the atoms mostly along c, with 65% of its kinetic energy on O (14% on O6 and 13% on O9) and 35% on Si; and the lowest mode of the waves that double the cell, at q = (0, 1/2, 0), is 22 cm⁻¹, with 66% of its kinetic energy on O (18% on O8 and 10% on O5) and 31% on Si (13% on Si1 and 12% on Si2). Under 40 cm⁻¹ the fit can be off by tens of cm⁻¹, and can hide a weak instability. A mode can be low because its atoms are heavy, so these shares needn't show which atom is held most loosely.", "At 300 K its phonons are strongly damped. Heat then also shifts their frequencies, which is left out, and can change the value by a third or more. The widths and the four-phonon share may be too high, and the conductivity too low, since the crystal has stiff bonds, with phonons up to 1254 cm⁻¹, and where such bonds swing, as in a molecular ion, this method can overstate four-phonon scattering.", "In its harmonic spectrum, by frozen waves, a mode at Γ or on the zone's boundary is too soft, beside the calculation's noise, to be sure of its frequency or that it's real."]}, "run_times": {"this_property": ["Drawing of randomly displaced supercells: 7 s on 4 vCPUs (AMD EPYC).", "r²SCAN single point, 74 runs: from 10 s (147 atoms, 1 k-point) to 69 s (245 atoms, 2 k-points) on 16 vCPUs, summing to 33 min.", "r²SCAN DFPT permittivity and Born charges with their ground state (49 atoms, 24 k-points, further k-points of its own for the field's response): 60 s on 16 vCPUs (AMD EPYC).", "phono3py and FourPhonon, phonon Boltzmann transport with three-phonon scattering and randomly sampled four-phonon processes, after a fit of force constants to given forces (49 atoms, 125 three-phonon q-points): 35 min on 16 vCPUs (AMD EPYC).", "Together these used 18 vCPU-hours."]}}